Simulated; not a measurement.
{"formula": "InMo3Se3", "space_group": "P6_3/m", "property": "band gap", "method": {"name": "HSE06, without phonons or spin–orbit coupling, but for the values that name the coupling", "program": "dft", "known_error": "In our tests HSE06 closed several narrow gaps, of up to 0.3 eV, and an optical one of 0.75 eV. A zero can also be false where the real crystal has a lower symmetry."}, "notes": ["The calculation keeps the crystal's symmetry, so it could miss a gap that needs orbitals or charges to order, or atoms to pair.", "The change that spin–orbit coupling makes to the gap is from HSE06 made self-consistent with it."], "caution": "The crystal's structure or ground state is in some doubt; see the notes after the results.", "values": {"band_gap_eV": 0.0, "band_gap_with_spin_orbit_eV": 0.0}, "measured": ["Measured: band gap 0 eV (a metal, no gap)."], "structure": {"cell": {"a": 9.049, "c": 4.494}, "sites": [["In", "2c", "1/3", "2/3", 0.25], ["Mo", "6h", 0.0324, 0.182, 0.25], ["Se", "6h", 0.3642, 0.2972, 0.25]], "relaxed_in": "r²SCAN", "starting_structure": "a calculated one from the Materials Project"}, "ground_state": {"method": "r²SCAN", "program": "dft", "energy_above_hull_meV_per_atom": 0, "band_gap_eV": 0.0, "magnetic_order": "none"}, "notes_on_the_results": {"notes": ["The valence and conduction bands overlap, by at least 0.14 eV.", "With the coupling, the valence and conduction bands overlap, by at least 0.13 eV.", "The remaining notes are on the crystal's structure and ground state.", "The ground state's bands, in r²SCAN, touch or overlap only slightly, and that functional can close a real gap."]}, "run_times": {"this_property": ["HSE06 single point with band energies (14 atoms, 54 k-points, bands at 2 k-points): 1.7 min on 16 vCPUs (AMD EPYC).", "HSE06 single point (14 atoms, 54 k-points): 66 s on 16 vCPUs (AMD EPYC).", "r²SCAN+SOC single point with band energies (14 atoms, 54 k-points, with a search for the band edges over many further k-points): 49 s on 16 vCPUs (AMD EPYC).", "HSE06+SOC single point with band energies (14 atoms, 54 k-points, bands at 1 k-point): 11 min on 16 vCPUs (AMD EPYC).", "Together these used 3.9 vCPU-hours."]}}